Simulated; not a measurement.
{"formula": "La3Sc", "space_group": "I4/mmm", "property": "orbital make-up of the electronic states", "method": {"name": "r²SCAN, with Löwdin's projections of the states", "program": "our DFT code", "known_error": "In our tests on 61 crystals, our DFT code and VASP agreed within 0.05 eV on a centre and 1 point on a share nine times in ten, but another choice of orbitals often changes a share by 10 to 60% of itself, and typically moves a centre by 0.1 eV, or by 0.3 for an early metal's d and 0.7 for a metal's p."}, "notes": ["Our DFT code projects the states on free atoms' orbitals, made orthogonal by Löwdin's method, and our own script averages over energy, so counts and shares are approximate.", "A shell's centre is the mean energy of the middle 80% of its filled states, over all its element's atoms, and its marks are the means around their 10% and 90% points. Its count includes its share of the bonds, so a formally empty shell has one too.", "Energies are from the Fermi level, and states are counted down to −12 eV, or −17 for La 5d and Sc 3d. A shell may have gaps between its marks, so its centre is a mean and needn't be a level. Weight in a distant band can pull a mark far out, and the centre too.", "Densities of states are of both spins, and are converged to about 5%, except beside narrow peaks and in dips. Those at the Fermi level are averaged over about 0.1 eV, so beside a steep edge they take in its tail.", "The rest of the states lies in shells that aren't named, such as most elements' outer s, or in no orbital, as between the atoms. Most metals' empty p shells aren't projected on, so their neighbours' counts and shares take in part of that weight.", "The d shells of La and Sc are wide enough to take in part of the neighbours' states, so their weight in the filled states and at the Fermi level can be too high.", "The f shell of La is empty in the free atom, so its count is mixed in from other states, and its weight in the filled states and at the Fermi level depends much on the projection."], "structure": {"cell": {"a": 5.083, "c": 10.37}, "sites": [["La", "2a", 0, 0, 0], ["La", "4d", 0, 0.5, 0.25], ["Sc", "2b", 0, 0, 0.5]], "relaxed_in": "r²SCAN", "starting_structure": "a calculated one from the Materials Project"}, "values": {"filled_shells": {"La 5d": {"electrons_per_atom": 2.5, "centre_eV": -0.89, "lower_mark_eV": -2.0, "upper_mark_eV": -0.2}, "La 4f": {"electrons_per_atom": 0.1, "centre_eV": -0.51, "lower_mark_eV": -1.4, "upper_mark_eV": -0.1}, "Sc 3d": {"electrons_per_atom": 1.5, "centre_eV": -0.68, "lower_mark_eV": -1.3, "upper_mark_eV": -0.1}}, "states_at_the_fermi_level_per_eV_per_atom": 1.3, "mean_states_per_eV_per_atom_in_ranges_from_the_fermi_level": {"−1.5 to 0 eV": 1.57, "−0.3 to 0 eV": 1.53, "0 to 0.3 eV": 1.33, "0 to 1.5 eV": 1.7}, "shares_at_the_fermi_level_percent": {"La 5d": 61, "Sc 3d": 23, "La 4f": 7, "the rest": 9}, "states_at_the_fermi_level_per_eV_per_atom_of_its_element": {"La 5d": 1.07, "La 4f": 0.12, "Sc 3d": 1.17}}, "ground_state": {"method": "r²SCAN", "program": "our DFT code", "energy_above_hull_meV_per_atom": 52, "magnetic_order": "none"}, "notes_on_the_results": {"notes": ["Within 1.5 eV of the Fermi level the density of states, per eV and atom and averaged over about 0.1 eV, is highest (2.09) at the upper end of that range. Within 1.5 eV of the Fermi level it is lowest (0.74) at the lower end of that range."]}, "run_times": {"this_property": ["Our DFT code, r²SCAN single point with density of states (4 atoms, 8×8×8 k-mesh, 15×15×15 k-mesh for the density of states): 31 s on 4 vCPUs (AMD EPYC)."]}}